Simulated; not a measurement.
{"formula": "Ca2FeNi3Ge4", "space_group": "P-4m2", "property": "plasma frequency and Fermi velocity", "method": {"name": "r²SCAN", "program": "The DFT code and BoltzTraP2 26.3.1", "known_error": "In our tests on 28 metals, its plasma frequencies missed the measured ones by 13% in the median and were mostly too high, most of all in the magnets Fe and FeSn, at 1.7 and 2.6 times the measured."}, "notes": ["BoltzTraP2 interpolated the bands from 300 irreducible k-points. The sums over the Fermi surface are at 300 K, without spin–orbit coupling, averaged over magnetic domains. The plasma frequency is Drude's, unscreened. All electrons are taken to have one mean free path λ, which isn't calculated. Correlations that make electrons heavier are left out.", "These are the figures of the magnetic order that is given, and can change much with that order.", "The remaining notes are on the crystal's structure and ground state.", "r²SCAN puts the magnetic metals Cr, Fe and Co too low in energy beside many of their compounds, so one that has been made can seem unstable, most of all where that element is among its competing phases.", "r²SCAN can give a metal moments that are too large, or that the real one lacks, and can choose the wrong order."], "caution": "The crystal's structure or ground state is in some doubt; see the notes after the results.", "values": {"plasma_frequency_eV": 2.85, "rms_fermi_velocity_1e5_m_per_s": 3.3, "resistivity_times_mean_free_path_1e-16_ohm_m2": 22.0, "lowest_plasma_frequency_eV": 1.66, "highest_plasma_frequency_eV": 3.29, "resistivity_times_mean_free_path_along_best_axis_1e-16_ohm_m2": 17.0, "resistivity_times_mean_free_path_along_worst_axis_1e-16_ohm_m2": 52.6}, "structure": {"cell": {"a": 4.037, "c": 10.019}, "sites": [["Ca", "2g", 0, 0.5, 0.2543], ["Fe", "1a", 0, 0, 0], ["Ni", "1b", 0.5, 0.5, 0], ["Ni", "2g", 0, 0.5, 0.6263], ["Ge", "1c", 0.5, 0.5, 0.5], ["Ge", "1d", 0, 0, 0.5], ["Ge", "2g", 0, 0.5, 0.866]], "relaxed_in": "r²SCAN", "starting_structure": "a calculated one from the Alexandria database"}, "ground_state": {"method": "r²SCAN", "program": "dft", "energy_above_hull_meV_per_atom": 49, "magnetic_order": "antiferromagnetic"}, "notes_on_the_results": {"notes": ["The plasma frequency is 3.29 eV in the ab plane and 1.66 along c, with a root mean square of 2.85. On their own k-mesh, these sums have 0.47 states per eV and atom at the Fermi level.", "The resistivity times λ is 17.0 × 10⁻¹⁶ Ω m² in the ab plane and 52.6 along c, with a harmonic mean of 22.0.", "The remaining notes are on the crystal's structure and ground state.", "In its magnetic order, a distortion strains the crystal by up to 0.4% and shifts atoms by up to 0.02 Å, which is averaged out in the structure that is given."]}, "run_times": {"this_property": ["r²SCAN single point with band energies, 5 runs (20 atoms, 280 k-points, spin-polarised): from 81 s (bands at 54 k-points) to 3.8 min (bands at 320 k-points) on 16 vCPUs (AMD EPYC), summing to 15 min.", "BoltzTraP2, band interpolation and Boltzmann transport, 3 runs (20 atoms, 24 bands): from 4 s (126 irreducible k-points) to 5 s (54 irreducible k-points) on 4 vCPUs (AMD EPYC), summing to 13 s.", "Together these used 3.9 vCPU-hours."]}}